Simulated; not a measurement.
{"formula": "WNi4", "space_group": "I4/m", "property": "Bader charges", "method": {"name": "r²SCAN, with Bader's analysis of the density", "program": "our DFT code", "known_error": "In our tests on over 100 crystals, our DFT code's and VASP's mean charges of an element differed by 0.01 e in the median, and by about 0.3 e at most, in perchlorates, where our DFT code's match a calculation with all the electrons."}, "notes": ["A Bader charge is not an oxidation state: in a salt it's usually smaller, and in an alloy it also counts how the atoms share the space.", "Our own script averages the atoms' charges, and gives any maximum of the density on a bond between two like atoms of a non-metal or metalloid to those atoms.", "Electrons between the atoms, as in an electride, count as an atom's unless the density has a maximum there.", "The values leave out spin–orbit coupling."], "structure": {"cell": {"a": 5.685, "c": 3.514}, "sites": [["W", "2a", 0, 0, 0], ["Ni", "8h", 0.1989, 0.4006, 0]], "relaxed_in": "r²SCAN", "starting_structure": "a measured one from the Crystallography Open Database"}, "values": {"mean_charges_e": {"W": 0.84, "Ni": -0.21}, "mean_basin_volumes_Å3": {"W": 13.3, "Ni": 10.9}}, "ground_state": {"method": "r²SCAN", "program": "our DFT code", "energy_above_hull_meV_per_atom": 0, "magnetic_order": "none"}, "run_times": {"this_property": ["Our DFT code, r²SCAN single point with Bader charges (5 atoms, 1,440 k-points): 12 s on 4 vCPUs (AMD EPYC)."]}}